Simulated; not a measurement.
{"formula": "Sn3Se2S", "space_group": "Immm", "property": "relaxed structure and formation energy", "method": {"name": "r²SCAN+rVV10", "program": "our DFT code"}, "notes": ["A learned potential took the relaxation's first steps, and DFT finished it. No distortion of lower symmetry was looked for, except any that an order of spins or orbitals brings, so the crystal may be unstable against one.", "The values with spin–orbit coupling rest on a further run, with no atom moved. All the others leave it out. In our tests on six compounds, our DFT code and VASP differed by 0.01 eV per atom on average in the coupling's effect on the formation energy.", "The hull is built from a list of measured and predicted phases of these elements, in the same method. Most of those were relaxed by a learned potential and then loosely by DFT, which in a few left the potential's cell as it was.", "A label such as Sn1 counts that element's sites, in the structure's order.", "The formation energy is relative to grey Sn, trigonal Se and orthorhombic S₈.", "Its two gaps alone don't show whether spin–orbit coupling has inverted the bands."], "caution": "Some of these results are doubtful; see the notes after them.", "structure": {"cell": {"a": 4.182, "b": 5.924, "c": 12.55}, "sites": [["Sn", "2a", 0, 0, 0], ["Sn", "4i", 0, 0, 0.3397], ["Se", "4j", 0.5, 0, 0.1688], ["S", "2d", 0.5, 0, 0.5]], "relaxed_in": "r²SCAN+rVV10", "before_relaxation": {"source": "a calculated one from the Alexandria database", "space_group": "Immm", "cell": {"a": 4.226, "b": 5.989, "c": 12.715}, "sites": [["Sn", "2a", 0, 0, 0], ["Sn", "4i", 0, 0, 0.34], ["Se", "4j", 0.5, 0, 0.1686], ["S", "2d", 0.5, 0, 0.5]]}}, "values": {"formation_energy_eV_per_atom": -0.43, "energy_above_hull_meV_per_atom": 63, "cohesive_energy_eV_per_atom": 3.58, "band_gap_eV": 0.0, "states_at_fermi_level_per_eV_per_atom": 0.012, "unenhanced_sommerfeld_coefficient_mJ_per_K2_per_mol_of_atoms": 0.03, "density_g_per_cm3": 5.83, "volume_Å3_per_atom": 25.91, "magnetic_order": "none", "formation_energy_with_spin_orbit_eV_per_atom": -0.419, "band_gap_with_spin_orbit_eV": 0.18, "dimensions_of_bonding": 3, "is_polar": false, "nearest_neighbours_Å": {"Sn–S": 2.9, "Sn–Se": 2.96}, "neighbours": {"Sn1": "2 S at 2.96 Å and 4 Se at 2.98 Å [SnS₂Se₄ octahedron]", "Sn2": "2 S at 2.90 Å and 4 Se (2 at 2.96 and 2 at 3.00 Å) [SnS₂Se₄ octahedron]", "Se": "6 Sn (2 at 2.96, 2 at 2.98 and 2 at 3.00 Å)", "S": "6 Sn (4 at 2.90 and 2 at 2.96 Å)"}, "lowest_mixture_of_other_formulas": [{"formula": "SnSe", "space_group": "Pnma", "share_of_atoms": 0.667, "formation_energy_eV_per_atom": -0.478, "structure_is_from": "the Materials Project"}, {"formula": "SnS", "space_group": "Pnma", "share_of_atoms": 0.333, "formation_energy_eV_per_atom": -0.522, "structure_is_from": "the Materials Project"}], "energy_above_that_mixture_meV_per_atom": 63}, "notes_on_the_results": {"notes": ["The states at the Fermi level are averaged over about 0.1 eV. The mesh of k-points doesn't resolve so few, so they and the Sommerfeld coefficient are only rough.", "Through its 4 Se and 2 S, each Sn shares edges with 12 Sn, and corners with 6 Sn (Sn–S/Se–Sn 176 to 180°).", "Another structure of this formula, one from OQMD in space group P-3m1, lies 3 meV per atom below the crystal, which counts as a tie, and has nearly the same volume.", "No moments survive from a start with parallel spins.", "Any gap is under 0.05 eV, as the valence and conduction bands touch or nearly do. They are at most 0.01 eV apart.", "Its bands, in r²SCAN+rVV10, touch or overlap only slightly, and that functional can close a real gap."], "on_the_method": {"known_error": "On compounds with a large volume per atom in our tests, it missed measured formation enthalpies by 0.06 eV per atom and volumes by 1.7% on average. Its competing phases and elements may have used any of our builds. Put on one zero, their energies agreed within 0.13 meV per atom in nine of ten, but about one magnetic run in fifty ended in another state."}}, "run_times": {"relaxation_and_ground_state": ["The learned potential PET-MAD, first guess at the structure, which DFT may not use (6 atoms): 14 s on 4 vCPUs (AMD EPYC).", "Our DFT code, r²SCAN+rVV10 single point (6 atoms, 64 k-points, spin-polarised): 9 s on 4 vCPUs (AMD EPYC).", "Our DFT code, r²SCAN+rVV10 relaxation (6 atoms, 135 k-points, 6 steps): 16 s on 4 vCPUs (AMD EPYC).", "Our DFT code, r²SCAN+rVV10 relaxation (6 atoms, 243 k-points, 4 steps): 8 s on 16 vCPUs (AMD EPYC).", "Our DFT code, r²SCAN+rVV10 single point with band energies, 2 runs (6 atoms, 144 k-points): 6 s (bands at 163 k-points) and 10 s (bands at 713 k-points) on 16 vCPUs (AMD EPYC).", "Our DFT code, r²SCAN+rVV10 single point with band energies, 3 runs (6 atoms, 144 k-points): from 12 s (bands at 79 k-points) to 13 s (bands at 70 k-points) on 4 vCPUs (AMD EPYC), summing to 38 s.", "Our DFT code, r²SCAN+rVV10 single point with density of states (6 atoms, 135 k-points, 1,080-point k-mesh for the density of states): 8 s on 16 vCPUs (AMD EPYC).", "Our DFT code, r²SCAN+rVV10+SOC single point with density of states (6 atoms, 135 k-points, 1,080-point k-mesh for the density of states): 13 s on 16 vCPUs (AMD EPYC).", "Our DFT code, r²SCAN+rVV10+SOC single point with band energies, 2 runs (6 atoms, 135 k-points): 8 s (bands at 11 k-points) and 38 s (with a search for the band edges over many further k-points) on 16 vCPUs (AMD EPYC).", "Together these used 29 vCPU-minutes."]}}